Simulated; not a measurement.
{"film": "amorphous In–Ga–Zn oxide (In:Ga:Zn = 1:3:6)", "defect": "an oxygen vacancy", "method": "Plane-wave PAW DFT in VASP 6.6.1, with the potentials In_d, Ga_d_GW, Zn, O and H, at 450 eV, in a periodic amorphous cell of about 72 metal atoms, made self-consistent at the one k-point (¼, ¼, ¼). Each run begins with a rough one in PBEsol, which in a charged cell gives a BRMIX warning, as it starts from neutral atoms. Every run is a single point at a structure that r²SCAN relaxed in our DFT code, in a cell that a learned potential had quenched. A defect's structure is a minimum from a search about one site. It needn't be the lowest there, nor its charge the stable one. The cell has one defect for about 100 O, and a uniform background cancels any charge. Its O are matched to the perfect film's by the least movement, which also names any vacant site, and a distance from the defect is from the nearest of that site and its H. The O K edge is the absorption of X-rays by one O's 1s electron, in the dipole approximation, as the mean of three polarisations. The cell is made self-consistent, without spin, with a whole 1s electron or half of one taken from that O and from the cell, in the meta-GGA r²SCAN or LAK. With that density held, the empty levels are found at four special k-points. A line's energy is its level, plus the cost in total energy of the whole hole in the same functional, plus one constant for each method, which puts crystalline ZnO's highest peak at 537.6 eV, the median of seven published spectra, which span 1.1 eV. Lines are Gaussians, 1 eV wide at half height, and there are no vibrations or excitations of a second electron. Everything is for 528 to 548 eV. The edge is where the cross-section first reaches 0.25 Mb, the mean energy is weighted by it, and a peak is a maximum that stands out by 3% of the highest. An initial-state shift is the depth of r²SCAN's 1s level with no hole, less the mean in the perfect cell. For that, the levels of the half of the atoms that lie furthest from the defect are aligned with the perfect cell's. The O is the hydroxyl's, or at a vacancy the one within 4 Å whose level the vacancy changes most, up or down. It's compared with the O at the same site of the perfect film. A film's spectrum would be the mean over all its O. The initial-state shifts aren't corrected for the charged defect's periodic images or background. In, Ga and Zn count as bonded to O within 2.65, 2.35 and 2.5 Å, and to H within 2.45, 2.2 and 2.25, and H to O within 1.3.", "film's_making": "The film is modelled by 8 cubic, periodic and stoichiometric cells of 154 atoms, with no surface and no hydrogen of their own. A learned potential cooled each from a melt, at 10 K/ps from 1,900 to 700 K, at no pressure. r²SCAN relaxed the cells to zero pressure, though a cube keeps a shear stress of about 1 GPa, and aged them: it put a vacancy (neutral, and +2) or a proton at each O, or a hydride beside each metal atom, relaxed, undid that and relaxed again, and kept any form that was over 0.04 eV lower with no O–O or metal–metal bond. A wider search can still find lower ones. A sputtered or ALD film isn't made so, and its structure may differ.", "known_errors": "At three sites in r²SCAN with a whole hole, a 3×3×3 mesh in place of the four k-points changed the cross-section by 1% on average, and moved the edge and peaks by at most 0.1 eV, though a faint peak can come or go. No larger cell was tried, and no second code has repeated a spectrum.", "lab_check": "Six measured peaks of crystalline β-Ga₂O₃, In₂O₃ and Mg(OH)₂ were compared with our nearest ones. On the scale that we had fixed beforehand, from the highest peaks of ZnO and MgO, r²SCAN's with a whole hole were 1.0 eV off on average, or 30% of the peaks' spacing, which misses our bar of 15%. That matched different peaks of MgO, so after seeing the spectra we set the scale here on ZnO alone. On it the miss is 0.5 eV (15%) with a whole hole in either functional, which is no fresh test. Half a hole does as well on the oxides, but gives no separate first peak in the hydroxide. The heights weren't checked, and we found no measured spectrum of a film like these or of a defect.", "series": "O K edges: oxygen vacancies in amorphous In–Ga–Zn oxide (In:Ga:Zn = 1:3:6)", "cell": {"name": "cell 1, site 138, from a later search", "atoms_with_no_defect": "In7 Ga21 Zn42 O84", "side_Å": 12.53, "film's_density_g/cm³": 5.44}, "charge": "+2", "metals_about_the_vacant_site_in_the_perfect_film": "GaZn3", "atoms_within_4_Å_of_the_defect_or_described_below,_by_their_numbers_in_this_cell,_xyz_in_Å": "the vacant site: 0.00 0.00 0.00; Zn 34: 2.05 -1.03 0.28; Zn 50: -0.20 -1.33 -2.14; Zn 58: -2.16 -1.09 0.81; O 130: -1.93 -1.19 -1.19; O 134: 0.50 0.42 -2.65; O 79: 1.29 -2.19 -1.02; Ga 25: 0.15 2.07 -1.83; O 82: 1.55 -1.23 2.06; O 84: -1.53 2.19 -1.07; O 74: 1.45 2.54 -0.70; O 141: -1.34 -1.26 2.59; Zn 63: -2.75 0.62 -1.47; Zn 41: -2.01 2.32 0.86; O 143: -3.09 0.64 0.54; O 133: 3.46 0.24 0.03; Ga 21: 0.18 -2.36 2.56; O 110: -1.33 1.97 2.73; Zn 42: 3.06 1.72 -1.21; O 90: -0.38 -3.53 1.28; Zn 38: -0.69 0.27 3.73; Zn 54: 0.26 -3.83 -0.49", "about_this_form": ["The film doesn't go back once this defect is undone, so its changes include a lasting rearrangement."], "O": "atom 79", "is": "the most changed O within 4 Å", "neighbours_(and_how_many_O_each_metal_has)": "Zn at 1.90 Å (3 O), Zn at 1.97 Å (4 O), Zn at 2.02 Å (4 O), Zn at 2.05 Å (4 O)", "from_the_defect_Å": 2.74, "in_the_perfect_film": "Zn at 1.91 Å (4 O), Zn at 1.98 Å (4 O), Zn at 1.99 Å (4 O), Zn at 2.08 Å (5 O)", "moved_from_there_Å": 0.12, "initial-state_shift_in_r²SCAN_eV": 0.68, "of_which_the_change_from_the_perfect_film_eV": 0.52, "absorption_in_the_perfect_film": {"cross-section_in_Mb_at_every_0.5_eV_from_528_eV": {"r²SCAN, whole hole": "0.00 0.00 0.00 0.00 0.00 0.02 0.07 0.13 0.25 0.43 0.60 0.77 0.90 0.95 1.00 1.02 1.04 0.97 0.84 0.81 0.78 0.67 0.58 0.55 0.53 0.52 0.45 0.37 0.32 0.32 0.32 0.33 0.34 0.35 0.33 0.33 0.36 0.38 0.37 0.37 0.40", "r²SCAN, half a hole": "0.00 0.00 0.00 0.00 0.01 0.05 0.10 0.18 0.29 0.39 0.52 0.69 0.84 0.95 0.99 1.06 1.13 1.08 1.08 1.12 1.02 0.87 0.79 0.75 0.74 0.69 0.57 0.46 0.43 0.43 0.42 0.41 0.42 0.41 0.39 0.40 0.41 0.40 0.41 0.44 0.44", "LAK, whole hole": "0.00 0.00 0.00 0.00 0.01 0.04 0.11 0.16 0.29 0.47 0.63 0.76 0.88 0.94 0.98 0.99 0.99 0.91 0.81 0.78 0.74 0.63 0.55 0.52 0.52 0.50 0.43 0.35 0.30 0.31 0.31 0.31 0.33 0.34 0.33 0.33 0.35 0.36 0.36 0.37 0.40"}, "peaks_in_eV_(and_Mb)": {"r²SCAN, whole hole": "536.0 (1.04)", "r²SCAN, half a hole": "536.0 (1.13), 537.4 (1.12)", "LAK, whole hole": "535.8 (1.00)"}, "edge_eV": {"r²SCAN, whole hole": 532.0, "r²SCAN, half a hole": 531.83, "LAK, whole hole": 531.88}, "mean_energy_eV": {"r²SCAN, whole hole": 538.43, "r²SCAN, half a hole": 538.7, "LAK, whole hole": 538.34}}, "absorption_with_the_defect": {"cross-section_in_Mb_at_every_0.5_eV_from_528_eV": {"r²SCAN, whole hole": "0.00 0.00 0.00 0.00 0.00 0.01 0.05 0.12 0.20 0.43 0.75 0.90 1.05 0.99 0.81 0.82 0.87 0.91 0.95 0.92 0.86 0.76 0.63 0.57 0.54 0.47 0.41 0.36 0.31 0.28 0.29 0.30 0.30 0.31 0.34 0.34 0.34 0.35 0.36 0.37 0.41", "r²SCAN, half a hole": "0.00 0.00 0.00 0.00 0.00 0.02 0.07 0.14 0.27 0.46 0.61 0.79 0.96 0.93 0.94 0.94 0.89 0.97 1.12 1.21 1.18 1.01 0.87 0.81 0.72 0.64 0.58 0.46 0.37 0.36 0.37 0.36 0.37 0.40 0.40 0.38 0.38 0.38 0.39 0.43 0.48", "LAK, whole hole": "0.00 0.00 0.00 0.00 0.00 0.02 0.08 0.14 0.27 0.57 0.79 0.85 0.94 0.86 0.78 0.83 0.85 0.90 0.95 0.90 0.81 0.72 0.61 0.56 0.52 0.45 0.38 0.34 0.29 0.26 0.27 0.29 0.29 0.31 0.33 0.33 0.33 0.34 0.35 0.37 0.41"}, "peaks_in_eV_(and_Mb)": {"r²SCAN, whole hole": "534.1 (1.06), 537.0 (0.96)", "r²SCAN, half a hole": "534.1 (0.96), 537.7 (1.21)", "LAK, whole hole": "534.0 (0.94), 537.0 (0.95)"}, "edge_eV": {"r²SCAN, whole hole": 532.16, "r²SCAN, half a hole": 531.95, "LAK, whole hole": 531.96}, "mean_energy_eV": {"r²SCAN, whole hole": 538.34, "r²SCAN, half a hole": 538.62, "LAK, whole hole": 538.25}}, "change_from_the_perfect_film_eV": {"edge": {"r²SCAN, whole hole": 0.17, "r²SCAN, half a hole": 0.13, "LAK, whole hole": 0.08}, "mean energy": {"r²SCAN, whole hole": -0.09, "r²SCAN, half a hole": -0.08, "LAK, whole hole": -0.09}}, "run_times": ["r²SCAN ground state, with core levels and field gradients, in VASP, 2 runs (153 to 154 atoms): 414 to 849 s each on 16 vCPUs (AMD EPYC, Intel Xeon).", "r²SCAN single point with a core hole, and its absorption at that density, in VASP, 2 runs (153 to 154 atoms): 1,948 to 1,968 s each on 16 vCPUs (AMD EPYC).", "r²SCAN single point with half a core hole, and its absorption at that density, in VASP, 2 runs (153 to 154 atoms): 1,142 to 1,743 s each on 16 vCPUs (AMD EPYC, Intel Xeon).", "LAK single point with a core hole, and its absorption at that density, in VASP, 2 runs (153 to 154 atoms): 2,610 to 2,729 s each on 16 vCPUs (AMD EPYC).", "LAK ground state, with core levels and field gradients, in VASP, 2 runs (153 to 154 atoms): 848 to 978 s each on 16 vCPUs (AMD EPYC, Intel Xeon)."]}